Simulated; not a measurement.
{"formula": "Rb2LiCaCl5", "space_group": "Cmc2_1", "property": "electric field gradients and quadrupole couplings", "method": {"name": "r²SCAN+rVV10", "program": "dft", "known_error": "In our tests on 74 crystals, 83 quadrupole couplings of various elements lay typically 10% from the measured ones, and within 25% four times in five, though small ones can be far off."}, "notes": ["The gradients are for atoms at rest. Vzz is the tensor's principal value of largest size. A coupling is the size of eQVzz/h, for the isotope's tabulated quadrupole moment Q (Stone, IAEA, INDC(NDS)-0833, 2021). A site's number counts its element's sites in the structure's order.", "The remaining notes are on the crystal's structure and ground state.", "The gap of a halide in r²SCAN+rVV10 is typically 25 to 35% too narrow, by our tests."], "caution": "Some of these results are doubtful; see the notes after them.", "structure": {"cell": {"a": 4.177, "b": 18.342, "c": 13.104}, "sites": [["Rb", "4a", 0, 0.1065, 0], ["Rb", "4a", 0, 0.1286, 0.3689], ["Li", "4a", 0, 0.4481, 0.2405], ["Ca", "4a", 0, 0.2049, 0.6654], ["Cl", "4a", 0, 0.0559, 0.652], ["Cl", "4a", 0, 0.288, 0.0281], ["Cl", "4a", 0, 0.3138, 0.3031], ["Cl", "4a", 0, 0.3494, 0.6811], ["Cl", "4a", 0, 0.5011, 0.3966]], "relaxed_in": "r²SCAN+rVV10", "starting_structure": "a calculated one from the Alexandria database"}, "values": {"sites": {"Rb1": {"Vzz_1e21_V_per_m2": -4.0, "asymmetry": 0.58, "isotope": "87Rb", "quadrupole_coupling_size_MHz": 12.9, "highest_NQR_line_MHz": 6.81}, "Rb2": {"Vzz_1e21_V_per_m2": 1.76, "asymmetry": 0.06, "isotope": "87Rb", "quadrupole_coupling_size_MHz": 5.67, "highest_NQR_line_MHz": 2.84}, "Li": {"Vzz_1e21_V_per_m2": 0.139, "asymmetry": 0.45, "isotope": "7Li", "quadrupole_coupling_size_MHz": 0.134, "highest_NQR_line_MHz": 0.069}, "Ca": {"Vzz_1e21_V_per_m2": 1.77, "asymmetry": 0.87, "isotope": "43Ca", "quadrupole_coupling_size_MHz": 1.75, "highest_NQR_line_MHz": 0.344}, "Cl1": {"Vzz_1e21_V_per_m2": -2.24, "asymmetry": 0.26, "Vzz_axis": "along c", "isotope": "35Cl", "quadrupole_coupling_size_MHz": 4.42, "highest_NQR_line_MHz": 2.23}, "Cl2": {"Vzz_1e21_V_per_m2": -3.08, "asymmetry": 0.86, "Vzz_axis": "along b", "isotope": "35Cl", "quadrupole_coupling_size_MHz": 6.08, "highest_NQR_line_MHz": 3.4}, "Cl3": {"Vzz_1e21_V_per_m2": 1.66, "asymmetry": 0.66, "Vzz_axis": "along a", "isotope": "35Cl", "quadrupole_coupling_size_MHz": 3.27, "highest_NQR_line_MHz": 1.75}, "Cl4": {"Vzz_1e21_V_per_m2": 1.84, "asymmetry": 0.7, "Vzz_axis": "at 16° to its shortest bond (to Ca)", "isotope": "35Cl", "quadrupole_coupling_size_MHz": 3.64, "highest_NQR_line_MHz": 1.96}, "Cl5": {"Vzz_1e21_V_per_m2": 1.53, "asymmetry": 0.38, "Vzz_axis": "towards a neighbouring Li", "isotope": "35Cl", "quadrupole_coupling_size_MHz": 3.02, "highest_NQR_line_MHz": 1.54}}}, "ground_state": {"method": "r²SCAN+rVV10", "program": "dft", "energy_above_hull_meV_per_atom": 16, "magnetic_order": "none"}, "notes_on_the_results": {"notes": ["By Löwdin's projections, Cl1's p orbital along the axis of Vzz holds 1.92 electrons, and the two across it 1.89 each on average; Cl2's p orbital along the axis of Vzz holds 1.91 electrons, and the two across it 1.86 each on average; Cl4's p orbital along the axis of Vzz holds 1.87 electrons, and the two across it 1.91 each on average. These counts move charge from anions to cations, so they compare only between sites with like neighbours, and to about 0.03 electron. In our tests an imbalance of under 0.2 electron followed the gradient poorly.", "Where the asymmetry is near 1, Vzz's sign and axis say little."]}, "run_times": {"this_property": ["r²SCAN+rVV10 single point with electric field gradients (18 atoms, 80 k-points): 25 s on 16 vCPUs (Intel Xeon).", "r²SCAN+rVV10 single point (18 atoms, 80 k-points): 33 s on 16 vCPUs (Intel Xeon).", "Together these used 15 vCPU-minutes."]}}